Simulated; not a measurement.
{"formula": "Pt", "space_group": "Fm-3m", "property": "dilute substitutional solute", "of": {"solute": "Au"}, "method": {"name": "r²SCAN supercell, relaxed in a fixed cell and corrected for its strain", "program": "dft", "known_error": "In pure non-magnetic metals, plain r²SCAN missed 22 measured heats of solution by 0.13 eV on average and up to 0.5, 32 changes of volume by 0.6 Å³ and up to 3.8, with transition metals' the worst, and 18 bindings with a vacancy by 0.07 eV and up to 0.2, and all three heats at saturation were 0.3 to 0.7 eV too high."}, "notes": ["One atom of Au took the place of one of Pt in a supercell of 48 atoms that repeats every 9.7 Å, and the atoms were relaxed in the fixed cell.", "No site between the atoms was calculated. Each relaxation kept its starting symmetry, so a lower form with less would have been missed. Zero-point motion and the entropy of vibrations are left out.", "The values leave out spin–orbit coupling."], "caution": "The crystal's structure or ground state is in some doubt; see the notes after the results.", "values": {"replaces": "Pt", "heat_of_solution_from_its_element_eV": 0.28, "heat_of_solution_at_saturation_eV": 0.28, "change_of_volume_Å3_per_solute_atom": 2.0, "strongest_binding_with_a_neighbouring_vacancy_eV": 0.0}, "structure": {"cell": {"a": 3.94}, "sites": [["Pt", "4a", 0, 0, 0]], "relaxed_in": "r²SCAN", "starting_structure": "a measured one from the Crystallography Open Database"}, "ground_state": {"method": "r²SCAN", "program": "dft", "energy_above_hull_meV_per_atom": 0, "magnetic_order": "none"}, "notes_on_the_results": {"notes": ["Its heat of solution is 0.28 eV, counted from fcc Au (space group Fm-3m). None of the compounds of Au that were calculated would form first, so the heat at saturation is the same. The higher that is, the less dissolves.", "Relaxing moves the nearest atoms: 12 Pt by 0.02 Å outwards on average. By the cell's stress and the host's bulk modulus, each atom of Au would swell the crystal by 2.0 Å³, or 13% of a mean atom's volume. No moment was put on the solute.", "Its binding energy with a vacancy of Pt at 2.79 Å is 0.00 eV, which is too little to tell from none. There the Au moves 0.13 Å towards the empty site. That is counted from the solute and the vacancy in cells of their own, with every cell corrected for its strain.", "The remaining notes are on the crystal's structure and ground state.", "Learned potentials relaxed some other structures of this formula and put them higher, and DFT didn't calculate them, so one may still be lower."]}, "run_times": {"this_property": ["Choice of a supercell: 4 s on 16 vCPUs (AMD EPYC).", "r²SCAN single point, 3 runs (1 atom, 10,080 k-points): 39 to 46 s each on 4 vCPUs (AMD EPYC), summing to 2.1 min.", "r²SCAN single point, 6 runs: from 70 s (47 atoms, 3×3×3 k-mesh, spin-polarised) to 5.0 min (47 atoms, 210 k-points) on 16 vCPUs (AMD EPYC), summing to 16 min.", "r²SCAN relaxation in a fixed cell, 6 runs (3×3×3 k-mesh): from 29 s (48 atoms, 4 steps) to 89 s (47 atoms, 5 steps) on 16 vCPUs (AMD EPYC), summing to 5.1 min.", "Together these used 5.9 vCPU-hours.", "Its runs, timed or not, include those on the perfect crystal, but not any shared ones behind its elements' energies and its competing phases."]}}